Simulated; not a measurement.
{"conductor": "Rh (fcc)", "boundary": "Σ13 (320)[001] symmetric tilt boundary", "disorientation_deg": 22.6, "series": ["The resistance of grain boundaries in Rh (fcc): symmetric tilt about [001]", "The resistance of the Σ13 (320)[001] symmetric tilt boundary in cubic conductors"], "method": "Landauer transmission at zero bias between two semi-infinite perfect crystals, from plane-wave PAW DFT in our DFT code, in r²SCAN, PBEsol and LAK (the meta-GGA of Lebeda, Aschebrock and Kümmel), all on one structure. The junction's potential comes from a slab of 90 atoms, with about 15 Å or more of each crystal, k-points that span 38 Å or more, a Gaussian smearing of 0.1 eV and no search for lower electronic states. The program then solved that slab again with Fermi–Dirac occupations at 300 K, on k-points that it chose for an error of 1% in the resistance (115 inequivalent ones in r²SCAN, where the table of runs counts the first run's). Each crystal's potential comes from a bulk run of its own. The plane waves fade out smoothly around 450 eV in r²SCAN, 360 eV in PBEsol and 570 eV in LAK. The conductance per area, G, is averaged over the electrons' energies at 300 K, with the atoms at rest, and is summed over 381 inequivalent k-points in r²SCAN, which the program refined. With G₁ and G₂ the perfect crystals' ballistic conductances, the specific resistance is 1/G − (1/G₁ + 1/G₂)/2, a formula that takes the arriving electrons' directions to be randomised. 1 fΩ m² is 10⁻¹⁵ Ω m².", "structure_found_by": "The clean boundary is flat, ordered and at 0 K. 1,712 trials on interatomic potentials, ranked by the learned potential PET-MAD, proposed its forms. r²SCAN relaxed the best in a periodic bicrystal, whose boundaries are about 12 Å apart, and this is the lowest that ended soundly, or the simplest that ties with it. It was then set between two perfect crystals at r²SCAN's lattice, which were held at the offset of that bicrystal's grains, and r²SCAN relaxed the 18 Å between them again, in a slab with about 7 Å or more of each.", "tests": "On 15 ordered grain boundaries in 11 conductors, 25 Å of each crystal in the slab changed the resistance by at most 0.5%. Relaxing a region about 10 Å thicker around each of those boundaries changed its resistance by at most 2%. As a second code, SIESTA with TBtrans repeated 200 of our smaller ordered boundaries in PBEsol, on the same structures and by the same formula. Of those, 95 had a guest, and 183 were drawn at random. It gave no result on 2 more. Our DFT code's whole resistance differed from SIESTA's by a median 1.3%, and by at most 20%.", "lab_check": "This method missed its lab check. As a share of what measured polycrystals show for each boundary crossed, which is itself uncertain by up to twofold, the median resistance of clean coincidence boundaries was about 90% in Al, 20% in Cu and 20% in Ni. Against less certain measurements it was about 50% in Au and 80% in Mo. Aluminium's coherent twin resisted 9 times as much as in its one measurement, in each of two programs. Earlier studies by this method missed too, as real boundaries in bulk metals resisted more than the calculated ones.", "results": {"r²SCAN": {"specific_resistance_fOhm_m2": 0.239, "conductance_per_fOhm_m2": 1.502, "perfect_crystal's_ballistic_conductance_per_fOhm_m2": 2.35, "percent_of_channels_reflected": 36.0, "program's_estimate_of_the_k_sum's_error_in_the_conductance_percent": 0.7}, "PBEsol": {"specific_resistance_fOhm_m2": 0.249, "conductance_per_fOhm_m2": 1.474, "perfect_crystal's_ballistic_conductance_per_fOhm_m2": 2.33, "percent_of_channels_reflected": 36.7, "program's_estimate_of_the_k_sum's_error_in_the_conductance_percent": 0.7}, "LAK": {"specific_resistance_fOhm_m2": 0.231, "conductance_per_fOhm_m2": 1.527, "perfect_crystal's_ballistic_conductance_per_fOhm_m2": 2.36, "percent_of_channels_reflected": 35.3, "program's_estimate_of_the_k_sum's_error_in_the_conductance_percent": 0.7}}, "range_across_methods_as_percent_of_their_mean": 7.5, "resistivity_that_one_such_boundary_across_a_line_every_10_nm_would_add_uOhm_cm": {"r²SCAN": 2.39, "PBEsol": 2.49, "LAK": 2.31}, "copper_calculated_likewise": {"boundary": "Σ13 (320)[001] symmetric tilt boundary", "specific_resistance_fOhm_m2": {"r²SCAN": 0.118, "PBEsol": 0.116, "LAK": 0.121}, "this_boundary's_over_that": {"r²SCAN": 2.0, "PBEsol": 2.1, "LAK": 1.9}}, "the_boundary": {"about": "In r²SCAN, for the clean boundary in the periodic bicrystal. A bond joins atoms within 3.24 Å. An atom is disturbed if its neighbours lie, as a root mean square, over a tenth of the shortest bond from their places in either grain.", "lattice_constants_A": [3.801, 3.801, 3.801], "energy_J_m2": 1.545, "excess_volume_A3_per_A2": 0.32, "repeat's_area_A2": 26.0, "the_boundary's_plane_is": "a mirror", "disturbed_atoms_per_nm2": 23.0, "net_bonds_missing_per_nm2": 11.5, "shortest_distances_A": {"bicrystal": {"Rh–Rh": 2.38}, "bulk": {"Rh–Rh": 2.69}}}, "its_electrons": {"method": "r²SCAN", "percent_reflected_at_0.15_eV_below_the_Fermi_level_at_it_and_0.15_eV_above": [37, 36, 36], "least_and_most_Bader_charge_e": {"between_the_crystals": {"Rh": [-0.02, 0.02]}, "in_the_lower_crystal": {"Rh": 0.0}}}, "structure": {"repeat_in_the_plane_A": [[3.8006, 0.0, 0.0], [-1.9003, 6.8517, 0.0]], "lower_crystal": {"fills_the_heights_below_A": 2.794, "vectors_A": [[-3.8006, 0.0, 0.0], [-1.9003, -6.8517, 0.0], [0.0, 2.6353, 0.5271]], "atoms_A": [["Rh", 2.85, 2.108, 5.692]]}, "atoms_between_A": [["Rh", 2.85, 2.644, 3.045], ["Rh", -0.95, 5.272, 3.584], ["Rh", 0.95, 1.055, 4.102], ["Rh", 0.95, 3.689, 4.648], ["Rh", 0.95, 6.324, 5.165], ["Rh", 2.85, 2.114, 5.658], ["Rh", -0.95, 4.738, 6.229], ["Rh", 0.95, 0.529, 6.72], ["Rh", 0.95, 3.17, 7.285], ["Rh", 0.95, 5.786, 7.816], ["Rh", 2.85, 1.609, 8.262], ["Rh", -0.95, 4.204, 8.912], ["Rh", 0.95, -0.014, 9.317], ["Rh", 0.95, 2.657, 9.985], ["Rh", 0.95, 5.201, 10.53], ["Rh", 2.85, 1.042, 10.725], ["Rh", -0.95, 3.634, 11.912], ["Rh", -0.95, 6.436, 11.912], ["Rh", 2.85, 1.042, 13.098], ["Rh", 0.95, 5.201, 13.294], ["Rh", 0.95, 2.657, 13.839], ["Rh", 0.95, -0.014, 14.507], ["Rh", -0.95, 4.204, 14.912], ["Rh", 2.85, 1.609, 15.562], ["Rh", 0.95, 5.786, 16.007], ["Rh", 0.95, 3.17, 16.539], ["Rh", 0.95, 0.529, 17.104], ["Rh", -0.95, 4.738, 17.595], ["Rh", 2.85, 2.114, 18.166], ["Rh", 0.95, 6.324, 18.659], ["Rh", 0.95, 3.689, 19.176], ["Rh", 0.95, 1.055, 19.722], ["Rh", -0.95, 5.272, 20.239], ["Rh", 2.85, 2.644, 20.779]], "upper_crystal": {"fills_the_heights_above_A": 21.03, "vectors_A": [[3.8006, 0.0, 0.0], [1.9003, 6.8517, 0.0], [0.0, -2.6353, 0.5271]], "atoms_A": [["Rh", -0.95, 4.743, 17.604]]}}, "run_times": ["r²SCAN relaxation between two leads, in our DFT code (60 atoms): 13 s on one H200.", "r²SCAN transmission in our DFT code (90 atoms): 157 s on one H200.", "PBEsol transmission in our DFT code (90 atoms): 106 s on one H200.", "LAK transmission in our DFT code (90 atoms): 177 s on one H200."]}